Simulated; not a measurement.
{"formula": "K3Np3HfS8", "space_group": "R-3m", "property": "orbital make-up of the electronic states", "method": {"name": "r²SCAN+rVV10, with Löwdin's projections of the states", "program": "our DFT code", "known_error": "In our tests on 61 crystals, our DFT code and VASP agreed within 0.05 eV on a centre and 1 point on a share nine times in ten, but another choice of orbitals often changes a share by 10 to 60% of itself, and typically moves a centre by 0.1 eV, or by 0.3 for an early metal's d and 0.7 for a metal's p."}, "notes": ["Our DFT code projects the states on free atoms' orbitals, made orthogonal by Löwdin's method, and our own script averages over energy, so counts and shares are approximate.", "A shell's centre is the mean energy of the middle 80% of its filled states, over all its element's atoms, and its marks are the means around their 10% and 90% points. Its count includes its share of the bonds, so a formally empty shell has one too.", "Energies are from the valence-band top, and states are counted down to −12 eV, or −17 for K 3p, Np 6d, Hf 5d and S 3p. A shell may have gaps between its marks, so its centre is a mean and needn't be a level. Weight in a distant band can pull a mark far out, and the centre too.", "In reality the 5f states of Np are much changed by spin–orbit coupling and by correlation, which are left out, so their figures are only a rough guide.", "The shares of the highest filled and the lowest empty state are means over any states that are degenerate with them. Those within 0.3 eV can differ, since a flatter band nearby can outweigh that state.", "The rest of the states lies in shells that aren't named, such as most elements' outer s, or in no orbital, as between the atoms. Most metals' empty p shells aren't projected on, so their neighbours' counts and shares take in part of that weight.", "The d shell of Np is wide enough to take in part of the neighbours' states, so its weight in the filled states can be too high.", "These states are calculated without spin–orbit coupling, which would split Hf 5d, and could mix or swap the make-up of the band edges.", "The remaining notes are on the crystal's structure and ground state.", "A partly filled 5f shell has several states in r²SCAN, and a calculation can end in one that is up to 0.1 eV per atom above the lowest, with another gap and another ranking of the magnetic orders.", "The ground state's moments on neptunium are the spins alone, without the orbital moments that spin–orbit coupling brings. The real moments on neptunium, and their order, may be quite different, or they may vanish.", "r²SCAN puts the filled 5f levels of neptunium too high and the empty ones too low, so the real gap may be much wider than r²SCAN's.", "With spin–orbit coupling a gap in r²SCAN+rVV10 is usually too narrow, so it needn't be nearer the real one than the gap without.", "r²SCAN+rVV10 can choose the wrong magnetic order, or give one to a crystal that really has none."], "caution": "The crystal's structure or ground state is in some doubt; see the notes after the results.", "structure": {"cell": {"a": 8.072, "c": 22.042}, "sites": [["K", "9d", 0.5, 0, 0.5], ["Np", "9e", 0.5, 0, 0], ["Hf", "3a", 0, 0, 0], ["S", "6c", 0, 0, 0.2641], ["S", "18h", 0.1539, 0.8461, 0.065]], "relaxed_in": "r²SCAN+rVV10", "starting_structure": "a calculated one from the Alexandria database"}, "values": {"filled_shells": {"K 3p": {"electrons_per_atom": 6.0, "centre_eV": -14.62, "lower_mark_eV": -14.8, "upper_mark_eV": -14.3}, "Np 6d": {"electrons_per_atom": 1.9, "centre_eV": null, "lower_mark_eV": null, "upper_mark_eV": -2.5}, "Np 5f": {"electrons_per_atom": 4.2, "centre_eV": -0.79, "lower_mark_eV": -2.3, "upper_mark_eV": -0.4}, "Hf 5d": {"electrons_per_atom": 2.5, "centre_eV": null, "lower_mark_eV": null, "upper_mark_eV": -2.8}, "S 3p": {"electrons_per_atom": 4.7, "centre_eV": -3.48, "lower_mark_eV": -4.7, "upper_mark_eV": -2.5}}, "shares_within_0.3_eV_of_the_valence_band_top_percent": {"Np 5f": 78, "S 3p": 16, "Np 6d": 4, "Hf 5d": 1, "the rest": 1}, "shares_within_0.3_eV_of_the_conduction_band_bottom_percent": {"Np 6d": 46, "Hf 5d": 23, "S 3p": 14, "Np 5f": 6, "the rest": 11}, "shares_of_the_highest_filled_state_percent": {"Np 5f": 76, "S 3p": 23, "the rest": 1}, "shares_of_the_lowest_empty_state_percent": {"Np 6d": 51, "Hf 5d": 25, "S 3p": 12, "the rest": 12}, "other_spins_edge_below_the_valence_band_top_eV": 2.16, "other_spins_edge_above_the_conduction_band_bottom_eV": 0.42, "top_and_bottom_have_opposite_spins": false}, "ground_state": {"method": "r²SCAN+rVV10", "program": "our DFT code", "energy_above_hull_meV_per_atom": 9, "magnetic_order": "ferromagnetic", "kind_of_order_is_decided_in_this_method": false}, "notes_on_the_results": {"notes": ["Part of Np 6d lies far down, among the s bands, which pull its lower mark down to −13.2 eV, and can pull its centre too, which comes out at −5.18 eV, so neither is given as a value.", "Part of Hf 5d lies far down, among the s bands, which pull its lower mark down to −11.8 eV, and can pull its centre too, which comes out at −4.71 eV, so neither is given as a value.", "The highest energy at which K 3p holds most of the states is −14.48 eV, and the next band begins 0.45 eV above that.", "The remaining notes are on the crystal's structure and ground state.", "The magnetic order is undecided, since the lowest states are too close to rank with confidence."]}, "run_times": {"this_property": ["Our DFT code, r²SCAN+rVV10 single point with density of states (15 atoms, 5×5×5 k-mesh, 9×9×9 k-mesh for the density of states, spin-polarised): 3.4 min on 16 vCPUs (Intel Xeon)."]}}